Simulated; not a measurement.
{"formula": "Ni2P", "space_group": "P-62m", "property": "relaxed structure and ground state", "method": {"name": "BLYP", "program": "dft", "in_general": "The crystal is relaxed with density functional theory in a plane-wave PAW code, using BLYP, a GGA functional, with spin. DFT starts from a learned potential's guess (PET-MAD or PET-OMat) where that lies near the starting structure, and from the starting structure too where the guess goes far. A few collinear magnetic orders are tried wherever a moment survives, and the relaxation keeps the starting symmetry unless such an order lowers it. All this is at 0 K, for perfectly ordered crystals, without zero-point energy, spin–orbit coupling, a Hubbard U or long-range dispersion forces."}, "structure": {"cell": {"a": 5.975, "c": 3.471}, "sites": [["Ni", "3f", 0.3926, 0, 0], ["Ni", "3g", 0.7369, 0, 0.5], ["P", "1a", 0, 0, 0], ["P", "2d", "1/3", "2/3", 0.5]], "relaxed_in": "BLYP", "starting_structure": "a measured one from the Crystallography Open Database", "before_relaxation": {"space_group": "P-62m", "cell": {"a": 5.859, "c": 3.382}, "sites": [["Ni", "3f", 0.4043, 0, 0], ["Ni", "3g", 0.7425, 0, 0.5], ["P", "1a", 0, 0, 0], ["P", "2d", "1/3", "2/3", 0.5]]}}, "values": {"volume_Å3_per_atom": 11.92, "density_g_per_cm3": 6.89, "formation_energy_eV_per_atom": -0.312, "band_gap_eV": 0.0, "magnetic_order": "none"}, "measured": ["Measured at an unlisted temperature: a = 5.859 Å and c = 3.382 Å (Arkiv foer Kemi 23, 335, 1965; COD 1537576). The relaxed volume is 6.7% larger. In the measured cell, the relaxed fractional coordinates put every atom within 0.07 Å of its measured place."], "notes_on_the_results": {"notes": ["Relaxed Ni₂P: space group P-62m, 9 atoms in the primitive cell, 11.92 Å³ per atom, 6.89 g/cm³", "Neighbours: Ni1 has 5 P (1 at 2.35 and 4 at 2.53 Å) and 6 Ni (2 at 2.69 and 4 at 2.70 Å). Ni2 has 4 P (2 at 2.23 and 2 at 2.34 Å) and 8 Ni (2 at 2.69, 4 at 2.70 and 2 at 2.72 Å) [NiP₄ tetrahedron, angles 96 to 115°]. P1 has 9 Ni (6 at 2.34 and 3 at 2.35 Å) [PNi₉ tricapped trigonal prism]. P2 has 9 Ni (3 at 2.23 and 6 at 2.53 Å).", "Formation energy: −0.312 eV per atom, from ferromagnetic fcc Ni (space group Fm-3m) and black P (space group Cmce; measured enthalpies usually start from red P or else from white P, which lies higher).", "Magnetism: no moments. No lower state came from starting with parallel or opposed spins.", "Band gap (BLYP): none, so it is a metal. The density of states at the Fermi level, averaged over about 0.1 eV, is 0.76 per eV per atom."]}, "run_times": {"this_calculation": ["BLYP single point, 11 runs: from 6 s (9 atoms, 360 k-points, light settings) to 27 s (18 atoms, 180 k-points, spin-polarised, light settings) on 4 vCPUs (AMD EPYC), summing to 2.2 min.", "BLYP relaxation (9 atoms, 539 k-points, 6 steps): 14 s on 4 vCPUs (AMD EPYC).", "BLYP single point with band energies (9 atoms, 539 k-points, bands at 184 k-points): 14 s on 4 vCPUs (AMD EPYC).", "Together these used 11 vCPU-minutes."]}}